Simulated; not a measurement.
{"formula": "BaYAgTe3", "space_group": "Cmcm", "property": "point defect", "of": {"defect": "interstitial H"}, "method": {"name": "HSE06 supercell at one k-point, with the atoms held where r²SCAN+rVV10 left them after a search in PBEsol, and corrected for its size", "program": "VASP 6.6.1, with our DFT code for the band gap and the permittivities, and pydefect 0.10.1 for the correction", "known_error": "Hydrogen's levels were 0.09 eV from measured ones on average in eight semiconductors."}, "notes": ["Charges from +1 to −1 were calculated, in a supercell of 48 atoms whose images lie 10.1 Å apart. There, at one mean-value k-point, away from Γ, VASP relaxed eleven defect structures with PBEsol, and then, with r²SCAN+rVV10, the best at each charge that the defect held. A relaxation stops, often at its first step in the second functional, once it is predicted to gain under 4 meV more in the first or 8 meV in the second, and that gain is counted. One that runs out of steps may have up to 50 meV left. The size correction (after Kumagai and Oba) uses a static permittivity of 13.5 to 16.9 by axis.", "Only its likeliest places were calculated, so a lower one may have been missed. Only the nearest neighbours are listed, so longer bonds may be left out.", "The remaining notes are on the crystal's structure and ground state.", "r²SCAN+rVV10 puts Cu's and Ag's filled d levels too high, so such a compound's gap is typically 0.6 to 1.1 eV too narrow, and can close.", "With spin–orbit coupling a gap in r²SCAN+rVV10 is usually too narrow, so it needn't be nearer the real one than the gap without."], "caution": "Some of these results are doubtful; see the notes after them.", "structure": {"cell": {"a": 4.505, "b": 14.955, "c": 11.417}, "sites": [["Ag", "4c", 0, 0.4683, 0.25], ["Ba", "4c", 0, 0.7551, 0.25], ["Y", "4a", 0, 0, 0], ["Te", "4c", 0, 0.0797, 0.25], ["Te", "8f", 0, 0.3608, 0.0509]], "relaxed_in": "r²SCAN+rVV10", "starting_structure": "a measured one from the Crystallography Open Database"}, "values": {"host_band_gap_eV": 1.36, "stable_charges": null, "transition_levels": [{"charges": "+1/-1", "above_valence_band_eV": null, "below_conduction_band_eV": null}]}, "ground_state": {"method": "r²SCAN+rVV10", "program": "our DFT code", "energy_above_hull_meV_per_atom": 0, "magnetic_order": "none"}, "notes_on_the_results": {"notes": ["VASP then ran HSE06 on two of the defect's structures and on the perfect cell, with the atoms held. Those are the states that were stable in r²SCAN or might become so, and the hybrid hasn't tested any other charge. The valence-band top is the perfect cell's highest level, moved by r²SCAN's step from its k-point to the true top, and the gap of 1.4 eV is HSE06's by our DFT code. These values leave out spin–orbit coupling, which narrows the ground state's gap by 0.23 eV.", "As the Fermi level rises through the gap, the defect's charge seems to go from +1 to −1. (+1/−1) isn't settled: at a charge of 0, the search for a trapped hole found only one that has at most a quarter of its orbital on any one atom, and whose depth this method can't give. Whatever that state's energy, the charges +1 and −1 cross 0.66 eV above the valence-band top and 0.70 eV below the conduction-band bottom, so the acceptor level is at least that deep. The charge of +1 may not be stable at all, since the state at a charge of 0 may lie lower.", "Counting from the valence-band top, the study from r²SCAN+rVV10's energies, in the same gap, has (+1/−1) unsettled at 0.62 eV.", "At a charge of +1, it has 1 Te at 1.72 Å, and one Ag atom has moved 0.7 Å away from it. At a charge of −1, it has 1 Y at 1.99 Å and 1 Ba at 2.37 Å."]}, "run_times": {"this_property": ["Our DFT code, r²SCAN single point, 2 runs (12 atoms): 11 s (24 k-points) and 41 s (120 k-points) on 4 vCPUs.", "Our DFT code, r²SCAN single point with band energies (12 atoms, 24 k-points, bands at 49 k-points): 8 s on 16 vCPUs (AMD EPYC).", "Our DFT code, r²SCAN single point with band energies, 2 runs (12 atoms): 25 s (24 k-points, bands at 8 k-points) and 41 s (81 k-points, bands at 4 k-points) on 4 vCPUs (Intel Xeon).", "Our DFT code, HSE06 single point (12 atoms, 48 k-points): 76 s on 32 vCPUs (AMD EPYC).", "Our DFT code, r²SCAN DFPT Γ-point phonons, permittivity and Born charges with their ground state (12 atoms, 81 k-points, further k-points of its own for the field's response): 1.9 min on 16 vCPUs (AMD EPYC).", "pydefect, finite-size charge corrections, 18 runs: 2 to 3 s each on 4 vCPUs, summing to 45 s.", "Its runs, timed or not, include those on the perfect crystal, and the semilocal search for the defect's structures."]}}